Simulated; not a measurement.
{"fragment": "SiHI", "formula": "SiHI", "face": "CsCl-type RuSi(110)", "about": "Part of a network of reactions for the thermal atomic layer deposition of RuSi on itself. The slab was cut from the crystal at rev-vdW-DF2's lattice (a = 2.931 Å), and is 6.3 Å thick, with its lowest 50% of atoms held and Ru and Si outermost. In rev-vdW-DF2 it had the lowest surface energy of 8 endings of 5 low-index faces that aren't polar, each in its smallest cell, at chemical potentials midway between those of the film's equilibria with its two neighbouring solids. In rev-vdW-DF2's tests of this slab with Cl, CO and an adatom, a finer k-mesh than the energies' moved an energy of adsorption by up to 0.03 eV (1.5%), a wider cell (where the site was the same) by 0.02 eV (1.1%), and more held layers by 0.04 eV (2.2%), where the percentages are of those energies' mean size. The film is taken to be this form of the crystal, though it may grow in another, or be amorphous.", "method": "Plane-wave PAW DFT. rev-vdW-DF2 made the structures and vibrations, from starts that learned potentials proposed, and r²SCAN+rVV10, optB88-vdW and RPBE are single points on those structures. optB88-vdW is close kin to rev-vdW-DF2, so their agreement shows little, and RPBE has no dispersion, so it binds large fragments too weakly. A star marks what is adsorbed. Each fragment is alone in its cell on a clean face, where a film that grows is crowded and rough. Energies are electronic, with no zero-point energy unless they say so. The slab is Ru32Si32, with its lowest 32 atoms held, in a cell of 0.97 nm² by 22.5 Å, with a dipole correction. Its k-mesh is 2×2 shifted for structures and 3×3 for energies, which are extrapolated from a Gaussian smearing of 0.2 eV. Each energy had a search for lower electronic states. rev-vdW-DF2's also tested for a magnet, and the other methods have spin only where it found one. Free molecules and solids were relaxed in rev-vdW-DF2 too, in cells and meshes of their own, and each method has one cutoff for them and the slab. Atoms count as bonded within 1.22 times the sum of their covalent radii plus 0.1 Å, and hollows of different stacking aren't told apart. Wavenumbers are with the slab held still, so by the reduced mass the stretch of a bond to one of its atoms is too low, by up to about half where that atom is much the lighter.", "search": "The learned potential PET-MAD relaxed 40 starts, which were made by docking it at random sites. It then tried 16 changes to the lowest. Another learned potential relaxed 96 more starts. DFT relaxed 4 of the proposed structures.", "known_errors": ["Against 9 binding energies of H, O and small molecules on Ru, Rh and Ir, derived from measurements, the mean absolute error was 0.33 eV (29% of the mean size) in rev-vdW-DF2, 0.49 (43%) in r²SCAN+rVV10, 0.33 (29%) in optB88-vdW and 0.29 (25%) in RPBE. In rev-vdW-DF2, all of them were too strong. RPBE's error is mostly that of NH₃ and two alkanes, which it binds too weakly or not at all. In rev-vdW-DF2, 7 differences between them of over 0.2 eV (0.61 on average) were 25% off, and 100% had the right sign. So rev-vdW-DF2 missed our pass mark (0.2 eV and 25%, with differences under 50% off and 85% right in sign). Trends between faces are barely tested. No measured case had a halogen, a precursor or a large ligand, or was on Mo or a compound.", "A random 75 early fragments were searched again, about three times as hard and from another seed. In rev-vdW-DF2 that found a state over 0.1 eV lower (3% of a mean formation energy) in 6 of them, by at most 0.8 eV. The larger ones among them had had about 50 to 65 starts on PET-MAD, where later ones have 112."], "first_starts_that_became_something_else_on_PET-MAD": {"SiH* + I*": 20}, "formation_energy_eV": {"reaction": "SiH4(g) + HI(g) → SiHI* + 2 H2(g)", "rev-vdW-DF2": -1.83, "r²SCAN+rVV10": -1.87, "optB88-vdW": -1.76, "RPBE": -1.15, "range": "0.72 eV, 44% of their mean size (0.11 eV without RPBE)", "signs": "agree"}, "in_rev-vdW-DF2": {"bonded": "Si to 2 Ru and 1 Si", "bonds_to_the_slab_Å": {"Si1–Ru(s)": [2.43, 2.43], "Si1–Si(s)": [2.87]}, "own_bonds_Å": {"Si1–H2": 1.5, "Si1–I3": 2.52}, "bader_charge_e": 0.19, "bader_charges_e": {"Si1": 1.28, "H2": -0.62, "I3": -0.47}, "work_function_eV": {"clean": 5.14, "with_it": 5.34}, "d_band_centre_of_the_bonded_atoms_when_clean_eV": -1.33, "largest_move_of_a_slab_atom_Å": 0.1, "wavenumbers_cm-1": "22 25 75 177 248 362 478 718 2077", "poses_and_their_eV_above_it_on_the_structures_mesh": [["Si to 2 Ru and 1 Si", 0.0], ["Si to 2 Ru and 1 Si; I to 1 Ru", 0.1], ["Si to 2 Ru and 1 Si; H to 1 Ru", 0.1]], "structure_Å": "Si1 0.00 0.00 1.88; H2 -0.92 0.65 2.88; I3 1.60 -1.13 3.47; Si(s) -1.71 1.21 -0.08; Ru(s) -0.79 -1.21 -0.07; Ru(s) 0.88 1.15 -0.07"}, "run_times": ["a search for a fragment's poses with the learned potential PET-MAD (67 atoms): 106 s on 16 vCPUs (AMD EPYC).", "relaxations with a learned potential, and not DFT (67 atoms): 9 s on one shared H100.", "rev-vdW-DF2 relaxation of a slab, 5 runs (64 to 67 atoms): 22 to 90 s each on 16 vCPUs (AMD EPYC).", "rev-vdW-DF2 single point on a slab, with a search for lower electronic states, 4 runs (64 to 67 atoms): 13 to 198 s each on 16 vCPUs (AMD EPYC).", "r²SCAN+rVV10 single point on a slab, with a search for lower electronic states, 2 runs (64 to 67 atoms): 57 to 135 s each on 16 vCPUs (AMD EPYC).", "optB88-vdW single point on a slab, with a search for lower electronic states, 2 runs (64 to 67 atoms): 25 to 40 s each on 16 vCPUs (AMD EPYC).", "RPBE single point on a slab, with a search for lower electronic states, 2 runs (64 to 67 atoms): 15 to 35 s each on 16 vCPUs (AMD EPYC).", "rev-vdW-DF2 force constants of an adsorbate by finite differences in the DFT code (67 atoms): 200 s on 16 vCPUs (AMD EPYC)."]}